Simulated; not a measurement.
{"formula": "Y3RhPtIn3Ge", "space_group": "P-6", "property": "plasma frequency and Fermi velocity", "method": {"name": "r²SCAN", "program": "The DFT code and BoltzTraP2 26.3.1", "known_error": "In our tests on 28 metals, its plasma frequencies missed the measured ones by 13% in the median and were mostly too high, most of all in the magnets Fe and FeSn, at 1.7 and 2.6 times the measured."}, "notes": ["BoltzTraP2 interpolated the bands from 126 irreducible k-points. The sums over the Fermi surface are at 300 K, without spin–orbit coupling. The plasma frequency is Drude's, unscreened. All electrons are taken to have one mean free path λ, which isn't calculated. Correlations that make electrons heavier are left out."], "structure": {"cell": {"a": 7.447, "c": 4.086}, "sites": [["Y", "3j", 0.0057, 0.412, 0], ["Rh", "1a", 0, 0, 0], ["Pt", "1d", "1/3", "2/3", 0.5], ["In", "3k", 0.0098, 0.7566, 0.5], ["Ge", "1f", "2/3", "1/3", 0.5]], "relaxed_in": "r²SCAN", "starting_structure": "a calculated one from the Open Quantum Materials Database"}, "values": {"plasma_frequency_eV": 3.15, "rms_fermi_velocity_1e5_m_per_s": 4.36, "resistivity_times_mean_free_path_1e-16_ohm_m2": 22.7, "lowest_plasma_frequency_eV": 2.43, "highest_plasma_frequency_eV": 4.23, "resistivity_times_mean_free_path_along_best_axis_1e-16_ohm_m2": 12.1, "resistivity_times_mean_free_path_along_worst_axis_1e-16_ohm_m2": 40.5}, "ground_state": {"method": "r²SCAN", "program": "dft", "energy_above_hull_meV_per_atom": 0, "magnetic_order": "none"}, "notes_on_the_results": {"notes": ["The plasma frequency is 2.43 eV in the ab plane and 4.23 along c, with a root mean square of 3.15. On their own k-mesh, these sums have 0.43 states per eV and atom at the Fermi level.", "The resistivity times λ is 40.5 × 10⁻¹⁶ Ω m² in the ab plane and 12.1 along c, with a harmonic mean of 22.7."]}, "run_times": {"this_property": ["r²SCAN single point with band energies (9 atoms, 270 k-points, bands at 63 k-points): 30 s on 4 vCPUs (AMD EPYC).", "r²SCAN single point with band energies, 2 runs (9 atoms, 270 k-points): 14 s (bands at 126 k-points) and 16 s (bands at 320 k-points) on 16 vCPUs (AMD EPYC).", "BoltzTraP2, band interpolation and Boltzmann transport, 2 runs (9 atoms, 4 bands): 4 s (126 irreducible k-points) and 5 s (63 irreducible k-points) on 4 vCPUs (AMD EPYC).", "Together these used 11 vCPU-minutes."]}}